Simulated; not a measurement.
{"formula": "Ba6NiPd", "space_group": "P-31c", "property": "surface energy and work function", "of": {"face": "(0 0 0 1)", "terminations": ["Ni, with 3 Ba at 1.84 Å beneath it as cut", "3 Ba, with Pd at 1.90 Å beneath it as cut"]}, "method": {"name": "r²SCAN on a slab", "program": "dft", "known_error": "In our r²SCAN tests on four faces of Fe and Ni, work functions were 0.25 to 1.0 eV too low, and Fe's mean surface energy matched measurement; other magnets' are untested."}, "notes": ["The slab was started in the crystal's magnetic order, and no other was tried at the face.", "The surface stress is rough: in our test on one face of a metal, it went from 0.8 to 1.9 N/m with the mesh and the thickness.", "The cut breaks 5.7 Ba–Ni (3.14 Å) bonds per nm², for the two new faces together.", "The slab's two sides differ, so its energy and stress are their means, and any pair of numbers is in the order of the terminations.", "The slab is bare and stoichiometric. A learned potential (PET-OMat) chose its cut, and r²SCAN relaxed it from the crystal's own positions, with its middle held. A reconstruction may have been missed, and no other thickness was tried.", "The remaining notes are on the crystal's structure and ground state.", "r²SCAN can give a metal moments that are too large, or that the real one lacks, and can choose the wrong order."], "structure": {"cell": {"a": 7.812, "c": 14.953}, "sites": [["Ba", "12i", 0.0099, 0.3306, 0.1229], ["Ni", "2b", 0, 0, 0], ["Pd", "2c", "1/3", "2/3", 0.25]], "relaxed_in": "r²SCAN", "starting_structure": "a calculated one from the Alexandria database", "slab": {"atoms": 16, "thickness_A": 15.0, "surface_cell": {"a": 7.81, "b": 7.81, "gamma": 120.0}}}, "values": {"mean_surface_energy_J_per_m2": 0.47, "work_function_eV": [2.87, 2.44], "mean_tensile_surface_stress_averaged_over_directions_N_per_m": -0.2, "outer_atoms_move_out_from_slab_middle_A": [{"Ni": -0.69}, {"Ba": -0.11}]}, "ground_state": {"method": "r²SCAN", "program": "dft", "energy_above_hull_meV_per_atom": 38, "magnetic_order": "ferromagnetic"}, "notes_on_the_results": {"notes": ["Another cut of this face gives 0.47 J/m², as the mean of its two sides.", "Another cut of this face gives 0.45 J/m²."]}, "run_times": {"this_property": ["The learned potential PET-OMat, first guess at the structure, which DFT may not use (16 atoms): 10 s on 4 vCPUs (AMD EPYC).", "The learned potential PET-OMat, screening and relaxations of candidate slabs, 3 runs (at most 96 atoms): from 41 s (1 face) to 6.5 min (14 faces) on 16 vCPUs, summing to 8.9 min.", "r²SCAN relaxation in a fixed cell, 11 runs (spin-polarised, cell with vacuum): from 2.1 min (16 atoms, 25 k-points, 4 steps) to 27 min (32 atoms, 15 k-points, 5 steps) on 16 vCPUs, summing to 2.3 h.", "r²SCAN relaxation in a fixed cell (64 atoms, 9 k-points, spin-polarised, cell with vacuum, 18 steps): 19 min on 32 vCPUs (AMD EPYC).", "r²SCAN single point, 19 runs: from 36 s (16 atoms, 245 k-points, spin-polarised) to 42 min (64 atoms, 16 k-points, spin-polarised, cell with vacuum) on 16 vCPUs, summing to 4.3 h.", "Together these used 117 vCPU-hours.", "These runs were for 8 cuts of its faces together."]}}